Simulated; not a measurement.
{"formula": "BAs", "space_group": "F-43m", "property": "the elastic constants, and the bulk, shear and Young's moduli", "method": {"name": "small strains, starting from the crystal as relaxed in r²SCAN+rVV10", "program": "our DFT code", "run_in": "r²SCAN+rVV10", "as_run": ["Our DFT code strained the relaxed crystal, in r²SCAN+rVV10."], "in_general": "The cell is strained slightly along each independent direction, its atoms are relaxed, and the elastic constants are read from the stresses, in the ground state's own method and magnetic order. The moduli are Hill's means for a dense polycrystal at 0 K. They say how a perfect crystal gives at first, and nothing of when it yields or breaks. Our DFT code, VASP or ABINIT gives the forces and stresses, and our own scripts fit the constants to them. Outside our DFT code they also relax the atoms, and they correct VASP's stress for its cutoff."}, "notes": ["Our DFT code strained the relaxed crystal, in r²SCAN+rVV10."], "structure": {"cell": {"a": 4.775}, "sites": [["B", "4a", 0, 0, 0], ["As", "4c", 0.25, 0.25, 0.25]], "relaxed_in": "r²SCAN+rVV10", "starting_structure": "a measured one from the Crystallography Open Database"}, "values": {"bulk_modulus_in_GPa": 143, "shear_modulus_in_GPa": 138, "Young's_modulus_in_GPa": 313}, "notes_on_the_results": {"notes": ["Elastic constants in GPa (atoms relaxed under strains of about 1%): C₁₁ = 292, C₁₂ = 69.4, C₄₄ = 159.", "A polycrystal, by Hill's mean: bulk modulus 143 GPa, shear modulus 138 GPa, Young's modulus 313 GPa, Poisson's ratio 0.14."]}, "run_times": {"this_calculation": ["Our DFT code, r²SCAN+rVV10 relaxation in a fixed cell for the elastic constants, 2 runs (2 atoms, 9×9×9 k-mesh, 3 steps): 10 to 11 s each on 4 vCPUs (Intel Xeon)."]}}